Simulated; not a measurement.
{"formula": "NdPdTl", "space_group": "P-62m", "property": "plasma frequency and Fermi velocity", "method": {"name": "r²SCAN", "program": "Our DFT code and BoltzTraP2 26.3.1", "known_error": "In our tests on 28 metals, its plasma frequencies missed the measured ones by 13% in the median and were mostly too high, most of all in the magnets Fe and FeSn, at 1.7 and 2.6 times the measured."}, "notes": ["BoltzTraP2 interpolated the bands from 561 irreducible k-points. The sums over the Fermi surface are at 300 K, without spin–orbit coupling. The plasma frequency is Drude's, unscreened. All electrons are taken to have one mean free path λ, which isn't calculated. Correlations that make electrons heavier are left out.", "The remaining notes are on the crystal's structure and ground state.", "Nd is calculated as trivalent, with its 4f electrons held in the core, so their moment and levels are left out. Its PAW file is pslibrary's, regenerated with an added f projector that was set by agreement with VASP.", "The ground state's values with spin–orbit coupling are our DFT code's without it, plus the changes that VASP finds in r²SCAN, since our DFT code can't add it with our PAW files that hold 4f electrons in the core."], "caution": "The crystal's structure or ground state is in some doubt; see the notes after the results.", "structure": {"cell": {"a": 7.91, "c": 3.911}, "sites": [["Nd", "3f", 0.4051, 0, 0], ["Pd", "1a", 0, 0, 0], ["Pd", "2d", "1/3", "2/3", 0.5], ["Tl", "3g", 0.7373, 0, 0.5]], "relaxed_in": "r²SCAN", "starting_structure": "a measured one from the Crystallography Open Database"}, "values": {"plasma_frequency_eV": 3.33, "rms_fermi_velocity_1e5_m_per_s": 3.77, "resistivity_times_mean_free_path_1e-16_ohm_m2": 19.4, "lowest_plasma_frequency_eV": 2.84, "highest_plasma_frequency_eV": 4.14, "resistivity_times_mean_free_path_along_best_axis_1e-16_ohm_m2": 11.9, "resistivity_times_mean_free_path_along_worst_axis_1e-16_ohm_m2": 28.2}, "ground_state": {"method": "r²SCAN", "program": "our DFT code", "energy_above_hull_meV_per_atom": 0, "magnetic_order_without_4f_moments": "none"}, "notes_on_the_results": {"notes": ["The plasma frequency is 2.84 eV in the ab plane and 4.14 along c, with a root mean square of 3.33. On their own k-mesh, these sums have 0.70 states per eV and atom at the Fermi level.", "The resistivity times λ is 28.2 × 10⁻¹⁶ Ω m² in the ab plane and 11.9 along c, with a harmonic mean of 19.4.", "The remaining notes are on the crystal's structure and ground state.", "Learned potentials relaxed some other structures of this formula and put them higher, and DFT didn't calculate them, so one may still be lower."]}, "run_times": {"this_property": ["Our DFT code, r²SCAN single point with band energies (9 atoms, 250 k-points, bands at 49 k-points): 29 s on 4 vCPUs (AMD EPYC).", "Our DFT code, r²SCAN single point with band energies, 6 runs (9 atoms, 250 k-points): from 18 s (bands at 247 k-points) to 33 s (bands at 561 k-points) on 16 vCPUs (AMD EPYC), summing to 2.4 min.", "BoltzTraP2, band interpolation and Boltzmann transport, 4 runs (9 atoms, 6 bands): from 4 s (108 irreducible k-points) to 8 s (561 irreducible k-points) on 4 vCPUs (AMD EPYC), summing to 22 s.", "Together these used 42 vCPU-minutes."]}}